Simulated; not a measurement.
{"fragment": "IrH(PF3)4", "formula": "IrP4HF12", "covered_by": "O*, 8 in the cell, or 5.0 a nm²", "face": "Ir(111)", "about": "Part of a network of reactions for the thermal atomic layer deposition of Ir on itself. The slab was cut from the crystal at rev-vdW-DF2's lattice (a = 3.859 Å), and is 11.1 Å thick, with its lowest 67% of atoms held. In rev-vdW-DF2's tests of this slab with Cl, CO and an adatom, a finer k-mesh than the energies' moved an energy of adsorption by up to 0.02 eV (1.0%), a wider cell (where the site was the same) by 0.05 eV (2.3%), and more held layers by 0.06 eV (2.9%), where the percentages are of those energies' mean size.", "method": "Plane-wave PAW DFT in our DFT code. rev-vdW-DF2 made the structures and vibrations, from starts that learned potentials proposed, and r²SCAN+rVV10, optB88-vdW and RPBE are single points on those structures. optB88-vdW is close kin to rev-vdW-DF2, so their agreement shows little. RPBE has no dispersion, so it binds large fragments too weakly, to the slab and to each other. A star marks what is adsorbed. Energies are electronic, with no zero-point energy unless they say so. PET-MAD ran with D3 dispersion. The slab is Ir150, with its lowest 100 atoms held, in a cell of 1.61 nm² by 32.5 Å, with a dipole correction. Its k-mesh is 2×2 shifted for structures and 3×3 shifted for energies, which are extrapolated from a Gaussian smearing of 0.2 eV. Each energy had a search for lower electronic states. rev-vdW-DF2's also tested for a magnet, and the other methods have spin only where it found one. In a bond or a structure the slab's atoms are marked (s) and the layer's (l), and z is from the slab's highest atom under the layer alone. Atoms count as bonded within 1.22 times the sum of their covalent radii plus 0.1 Å, and hollows of different stacking aren't told apart. Wavenumbers are with the slab held still, so by the reduced mass the stretch of a bond to one of its atoms is too low, by up to about half where that atom is much the lighter. The layer is held still too, so the stretch of a heavy atom's bond to one of its light atoms can be several times too low. The layer's copies are spectators, and whatever the equation names is added to them. Every structure has that same count, which stay whole on the slab but are arranged anew, and its energy is taken against the layer alone, as its own search arranged it, which needn't be the lowest way. What is added can squeeze the spectators into the rest of a small cell, which can cost more than on a wide face at this coverage. Only a metal atom that is added, bare or in a complex, may bond to spectators, and not if one of its ligands is their like. Any other bond to one counts as another species, and so as another step. Whether such a layer would form, or last at a process's temperature, isn't tested here.", "the_layer_alone_in_rev-vdW-DF2": {"copies_by_their_bonds": {"O to 3 Ir": 8}}, "known_errors": ["Against 9 binding energies of H, O and small molecules on Ru, Rh and Ir, derived from measurements, the mean absolute error was 0.33 eV (29% of the mean size) in rev-vdW-DF2, 0.49 (43%) in r²SCAN+rVV10, 0.33 (29%) in optB88-vdW and 0.29 (25%) in RPBE. In rev-vdW-DF2, all of them were too strong. RPBE's error is mostly that of NH₃ and two alkanes, which it binds too weakly or not at all. In rev-vdW-DF2, 7 differences between them of over 0.2 eV (0.61 on average) were 25% off, and 100% had the right sign. So rev-vdW-DF2 missed our pass mark (0.2 eV and 25%, with differences under 50% off and 85% right in sign). Trends between faces are barely tested. No measured case had a halogen, a precursor or a large ligand, or was on Mo or a compound.", "In all 26 whole reactions that were checked against tabulated enthalpies (of metal halides, carbonyls and RuO₄), all four methods put the way from the gaseous precursor to the film too far uphill, by a mean 1.6 to 1.9 eV a molecule (47% to 57% of the mean size). Their spread doesn't show this error, and how it's shared among the steps is unknown.", "That check is of clean faces. Among spectators only two values were checked, water's binding among O on Ru and CO's barrier to burning among O on Rh (with 0.44 of a layer, against the measured 0.5), and the mean absolute error was 0.18 eV (20% of the mean size) in rev-vdW-DF2, 0.33 (37%) in r²SCAN+rVV10, 0.18 (21%) in optB88-vdW and 0.27 (30%) in RPBE. These are too few for a pass.", "A lower arrangement may exist. A fragment that is no step's reactant has seldom had such a start.", "Of 161 random states and tops on covered faces, a search twice as long from another seed found one lower by over 0.1 eV for 29 (18%), by 1.12 eV at most, and only a higher one for 25. It found one for 1 of the 2 that had none.", "In 14 random cases with no spin in the narrower cells, VASP's r²SCAN+rVV10 gave the saddles' heights over their two ends within 0.008 eV of this program's on average (1.0% of their mean size), and 0.04 eV at worst."], "search": "The learned potential PET-MAD relaxed 56 starts, and then 32 changes to the lowest. The starts brought the free molecule down onto the layer or into a hole in it, or took its poses from the clean face, so a lower form may lie behind a barrier. One more had DFT's state on the clean face, held while the spectators settled. Another learned potential relaxed the lowest again. DFT relaxed 6 of the proposed structures.", "reaction": "IrH(PF3)4(g) → IrH(PF3)4*", "its_energy_eV": {"covered": {"rev-vdW-DF2": -0.68, "r²SCAN+rVV10": -0.98, "optB88-vdW": -0.95, "RPBE": 0.45, "range": "1.43 eV, 187% of their mean size (0.30 eV without RPBE)", "signs": "differ, but only by RPBE's"}, "clean": {"rev-vdW-DF2": -0.65, "r²SCAN+rVV10": -0.96, "optB88-vdW": -0.89, "RPBE": 0.45}}, "rise_from_the_clean_face_eV": {"rev-vdW-DF2": -0.03, "r²SCAN+rVV10": -0.01, "optB88-vdW": -0.07, "RPBE": 0.0, "range": "0.07 eV, of values near zero (0.06 eV without RPBE)", "signs": "too near zero to tell"}, "in_rev-vdW-DF2": {"bonded": "it lies clear of the slab", "bonded_on_the_clean_face": "no bond to the slab", "bonds_to_the_slab_Å": "none, and the nearest contact is 3.02 Å", "own_bonds_Å": {"Ir1–P3": 2.23, "F2–P3": 1.58, "P3–F4": 1.58, "P3–F5": 1.58, "Ir1–P7": 2.22, "F6–P7": 1.58, "P7–F8": 1.58, "P7–F9": 1.58, "Ir1–P11": 2.25, "F10–P11": 1.57, "P11–F12": 1.57, "P11–F13": 1.57, "Ir1–P15": 2.23, "F14–P15": 1.58, "P15–F16": 1.58, "P15–F17": 1.58, "Ir1–H18": 1.65}, "bader_charge_e": -0.04, "bader_charges_e": {"Ir1": -0.2, "F2": -0.79, "P3": 2.46, "F4": -0.79, "F5": -0.8, "F6": -0.8, "P7": 2.45, "F8": -0.79, "F9": -0.8, "F10": -0.79, "P11": 2.47, "F12": -0.79, "F13": -0.79, "F14": -0.8, "P15": 2.44, "F16": -0.79, "F17": -0.8}, "work_function_eV": {"the_layer_alone": 6.11, "with_it": 5.91}, "wavenumbers_cm-1": "4 10 18 24 26 28 32 40 41 45 49 53 64 67 71 173 173 176 197 200 212 217 218 220 242 246 260 340 345 347 351 355 366 367 370 482 483 490 511 659 661 797 799 815 818 824 827 830 832 855 866 869 898 1987", "to_the_nearest_spectators_Å": ["F5–O(l) 3.03", "F17–O(l) 3.03", "F9–O(l) 3.22"], "structure_Å": "Ir1 0.00 0.00 4.39; F2 -0.49 3.05 5.50; P3 -0.66 2.13 4.23; F4 -2.16 2.49 3.91; F5 0.01 3.07 3.17; F6 2.61 -1.72 3.30; P7 2.16 -0.45 4.11; F8 3.07 -0.66 5.38; F9 3.07 0.59 3.35; F10 -1.30 0.28 7.42; P11 0.01 -0.09 6.64; F12 1.02 0.82 7.42; F13 0.33 -1.45 7.34; F14 -2.88 -1.15 3.29; P15 -1.59 -1.54 4.10; F16 -2.29 -2.15 5.37; F17 -1.28 -2.88 3.34; H18 0.02 0.03 2.74; O(l) 2.25 3.76 1.23; O(l) 0.86 -3.22 1.22; O(l) 4.95 -0.93 1.23"}, "doubts": ["Some of these results are doubtful; see the notes after them."], "notes_on_the_results": {"doubts": ["In rev-vdW-DF2 2 of 4 starts of IrH(PF3)4* on the clean face didn't stay as they were. The lowest of those became Ir(PF3)3* + PF3* + H*, 3.30 eV below the given state, which may be short-lived."]}, "run_times": ["a search for a fragment's layers with the learned potential PET-MAD (179 atoms): 2,130 s on 16 vCPUs (AMD EPYC).", "anneals by molecular dynamics, and relaxations with a learned potential, and not DFT (158 atoms): 141 s on one shared H100.", "relaxations with a learned potential, and not DFT, 2 runs (158 to 176 atoms): 1 to 2 s each on one shared H100.", "rev-vdW-DF2 relaxation of a slab in our DFT code, 10 runs (158 to 176 atoms): 162 to 3,927 s each on 16 vCPUs (AMD EPYC, Intel Xeon).", "a run of our DFT code that needed more memory, 3 runs (158 to 176 atoms): 204 to 727 s each on 16 vCPUs (AMD EPYC, Intel Xeon).", "rev-vdW-DF2 single point on a slab in our DFT code, with a search for lower electronic states, 3 runs (158 to 176 atoms): 683 to 1,217 s each on 32 vCPUs (AMD EPYC).", "a search for a fragment's poses with the learned potential PET-MAD (168 atoms): 2,019 s on 16 vCPUs (AMD EPYC).", "a search for a fragment's poses among spectators with the learned potential PET-MAD (176 atoms): 661 s on 16 vCPUs (Intel Xeon).", "a search for spectators' places around a held fragment with the learned potential PET-MAD (176 atoms): 89 s on 16 vCPUs (AMD EPYC).", "r²SCAN+rVV10 single point on a slab in our DFT code, with a search for lower electronic states, 2 runs (158 to 176 atoms): 733 to 1,871 s each on 16 vCPUs (AMD EPYC, Intel Xeon).", "optB88-vdW single point on a slab in our DFT code, with a search for lower electronic states, 2 runs (158 to 176 atoms): 217 to 481 s each on 16 vCPUs (AMD EPYC, Intel Xeon).", "RPBE single point on a slab in our DFT code, with a search for lower electronic states, 2 runs (158 to 176 atoms): 166 to 662 s each on 16 vCPUs (AMD EPYC, Intel Xeon).", "rev-vdW-DF2 single point on a slab in our DFT code, with a search for lower electronic states (158 atoms): 92 s on 16 vCPUs (AMD EPYC).", "rev-vdW-DF2 force constants of an adsorbate by finite differences in our DFT code, 3 runs (176 atoms): 2,099 to 3,659 s each on 16 vCPUs (AMD EPYC, Intel Xeon)."]}